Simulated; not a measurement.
{"formula": "CsTl2NbS4", "space_group": "I-42m", "property": "effective masses", "method": {"name": "r²SCAN+rVV10 without spin–orbit coupling or phonons, as the bare bands' conductivity masses, averaged over each edge's carriers at 300 K", "program": "The DFT code and BoltzTraP2 26.3.1", "known_error": "Without spin–orbit coupling, masses in compounds of Tl, Pb, Bi, Po or At can be far off, and in our tests on two lead chalcogenides were about four times the measured ones or more."}, "notes": ["A carrier's mass is the harmonic mean over directions.", "The distance to the next band is the least at one k-point, among the states within 0.1 eV of the edge.", "Spin–orbit coupling on its heavy atoms can change the masses markedly.", "Coordinates of k are in the reciprocal axes of the conventional cell.", "The remaining notes are on the crystal's structure and ground state.", "The gap in r²SCAN+rVV10 is typically 20 to 30% too narrow, by our tests.", "With spin–orbit coupling a gap in r²SCAN+rVV10 is usually too narrow, so it needn't be nearer the real one than the gap without."], "structure": {"cell": {"a": 7.675, "c": 8.291}, "sites": [["Cs", "2a", 0, 0, 0], ["Tl", "4c", 0, 0.5, 0], ["Nb", "2b", 0, 0, 0.5], ["S", "8i", 0.1759, 0.1759, 0.3485]], "relaxed_in": "r²SCAN+rVV10", "starting_structure": "a calculated one from the Open Quantum Materials Database"}, "values": {"electron_mass_mₑ": 1.6, "electron_masses_by_direction_mₑ": {"in the ab plane": 1.5, "along c": 1.7}, "electron_density_of_states_mass_mₑ": 3.3, "effective_density_of_conduction_states_at_300_K_per_cm3": 1.5e+20, "conduction_bottom_at": "zone-boundary point k = (0.5, 0.5, 0)", "distance_to_the_next_conduction_band_eV": 0.0, "hole_mass_mₑ": 0.79, "hole_masses_by_direction_mₑ": {"in the ab plane": 0.6, "along c": 2.0}, "hole_density_of_states_mass_mₑ": 1.6, "effective_density_of_valence_states_at_300_K_per_cm3": 5.1e+19, "valence_top_at": "zone-boundary point k = (0.5, 0.5, 0)", "distance_to_the_next_valence_band_eV": 0.24}, "ground_state": {"method": "r²SCAN+rVV10", "program": "dft", "energy_above_hull_meV_per_atom": 19, "magnetic_order": "none"}, "run_times": {"this_property": ["r²SCAN+rVV10 single point with band energies (8 atoms, 45 k-points, bands at 30 k-points): 7 s on 4 vCPUs (AMD EPYC).", "r²SCAN+rVV10 single point with band energies, 5 runs (8 atoms, 45 k-points): from 6 s (bands at 154 k-points) to 48 s (bands at 320 k-points) on 16 vCPUs, summing to 99 s.", "BoltzTraP2, band interpolation and Boltzmann transport (8 atoms, 7 bands, 576 irreducible k-points): 15 s on 4 vCPUs (Intel Xeon).", "Together these used 28 vCPU-minutes."]}}